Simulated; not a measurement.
{"series": "The resistance of the Σ75 (7-51)[11-2] symmetric tilt boundary in cubic conductors", "what_changes": "the conductor, and with it any crystal structure and the boundary's lowest form, such as which element lies on its plane", "about": "These values are gathered from the members' own records, and the series may have further members that aren't given here. A pair of members is compared in the methods that have both. The methods disagree on it if two put it in opposite orders, each by more than any stated margin, and it's otherwise too close to tell if one is within that margin. Signs are counted likewise. A percentage is null where the mean size is within the margin. Agreement between methods doesn't show that they're right.", "quantities": [{"quantity": "the specific resistance at 300 K, in fΩ m²", "methods_and_checks": [{"for": ["Cu (fcc)", "Ag (fcc)", "Al (fcc)", "Mo (bcc)", "Rh (fcc)"], "about": "Landauer transmission from plane-wave DFT, in r²SCAN, PBEsol and LAK (the meta-GGA of Lebeda, Aschebrock and Kümmel), across one flat, ordered boundary that r²SCAN relaxed from potentials' proposals. The resistance leaves out the perfect crystals' ballistic one. This method missed its lab check. As a share of what measured polycrystals show for each boundary crossed, which is itself uncertain by up to twofold, the median resistance of clean coincidence boundaries was about 90% in Al, 20% in Cu and 20% in Ni. Against less certain measurements it was about 50% in Au and 80% in Mo. Aluminium's coherent twin resisted 9 times as much as in its one measurement, in each of two programs. Earlier studies by this method missed too, as real boundaries in bulk metals resisted more than the calculated ones."}, {"for": ["Au (fcc)", "Ir (fcc)", "W (bcc)"], "about": "Landauer transmission from plane-wave DFT, in r²SCAN, PBEsol, LAK (the meta-GGA of Lebeda, Aschebrock and Kümmel) and PBEsol+SOC (with spin–orbit coupling), across one flat, ordered boundary that r²SCAN relaxed from potentials' proposals. The resistance leaves out the perfect crystals' ballistic one. This method missed its lab check. As a share of what measured polycrystals show for each boundary crossed, which is itself uncertain by up to twofold, the median resistance of clean coincidence boundaries was about 90% in Al, 20% in Cu and 20% in Ni. Against less certain measurements it was about 50% in Au and 80% in Mo. Aluminium's coherent twin resisted 9 times as much as in its one measurement, in each of two programs. Earlier studies by this method missed too, as real boundaries in bulk metals resisted more than the calculated ones."}, {"for": ["Co (fcc)", "Ni (fcc)"], "about": "The resistance leaves out the perfect crystals' ballistic one. In a magnet each spin's resistance is found alone, and the two are combined in parallel. This method missed its lab check. As a share of what measured polycrystals show for each boundary crossed, which is itself uncertain by up to twofold, the median resistance of clean coincidence boundaries was about 90% in Al, 20% in Cu and 20% in Ni. Against less certain measurements it was about 50% in Au and 80% in Mo. Aluminium's coherent twin resisted 9 times as much as in its one measurement, in each of two programs. Earlier studies by this method missed too, as real boundaries in bulk metals resisted more than the calculated ones."}, {"for": ["CoAl (CsCl type)"], "about": "The resistance leaves out the perfect crystals' ballistic one. We found no usable measurement of the resistance of a boundary or fault in such a compound. On elemental metals' clean boundaries this method missed its lab check, as in earlier studies, since real polycrystals resisted up to several times as much."}, {"for": ["CoSi2 (fluorite)", "NiAl (CsCl type)", "NiSi2 (fluorite)", "RhAl (CsCl type)", "TaC (rock salt)", "TiC (rock salt)", "TiN (rock salt)", "ZrN (rock salt)"], "about": "Landauer transmission from plane-wave DFT, in r²SCAN, PBEsol and LAK (the meta-GGA of Lebeda, Aschebrock and Kümmel), across one flat, ordered boundary that r²SCAN relaxed from potentials' proposals. The resistance leaves out the perfect crystals' ballistic one. We found no usable measurement of the resistance of a boundary or fault in such a compound. On elemental metals' clean boundaries this method missed its lab check, as in earlier studies, since real polycrystals resisted up to several times as much."}, {"for": ["HfN (rock salt)", "IrAl (CsCl type)"], "about": "Landauer transmission from plane-wave DFT, in r²SCAN, PBEsol, LAK (the meta-GGA of Lebeda, Aschebrock and Kümmel) and PBEsol+SOC (with spin–orbit coupling), across one flat, ordered boundary that r²SCAN relaxed from potentials' proposals. The resistance leaves out the perfect crystals' ballistic one. We found no usable measurement of the resistance of a boundary or fault in such a compound. On elemental metals' clean boundaries this method missed its lab check, as in earlier studies, since real polycrystals resisted up to several times as much."}, {"for": ["Pd (fcc)"], "about": "The resistance leaves out the perfect crystals' ballistic one. This method missed its lab check. As a share of what measured polycrystals show for each boundary crossed, which is itself uncertain by up to twofold, the median resistance of clean coincidence boundaries was about 90% in Al, 20% in Cu and 20% in Ni. Against less certain measurements it was about 50% in Au and 80% in Mo. Aluminium's coherent twin resisted 9 times as much as in its one measurement, in each of two programs. Earlier studies by this method missed too, as real boundaries in bulk metals resisted more than the calculated ones."}, {"for": ["Pt (fcc)"], "about": "The resistance leaves out the perfect crystals' ballistic one. This method missed its lab check. As a share of what measured polycrystals show for each boundary crossed, which is itself uncertain by up to twofold, the median resistance of clean coincidence boundaries was about 90% in Al, 20% in Cu and 20% in Ni. Against less certain measurements it was about 50% in Au and 80% in Mo. Aluminium's coherent twin resisted 9 times as much as in its one measurement, in each of two programs. Earlier studies by this method missed too, as real boundaries in bulk metals resisted more than the calculated ones."}, {"for": ["RuAl (CsCl type)"], "about": "Landauer transmission from plane-wave DFT, in r²SCAN, PBEsol and LDA, across one flat, ordered boundary that r²SCAN relaxed from potentials' proposals. The resistance leaves out the perfect crystals' ballistic one. We found no usable measurement of the resistance of a boundary or fault in such a compound. On elemental metals' clean boundaries this method missed its lab check, as in earlier studies, since real polycrystals resisted up to several times as much."}], "members": [{"member": "Cu (fcc)", "r²SCAN": 0.0891, "PBEsol": 0.0888, "LAK": 0.0923}, {"member": "Ag (fcc)", "note": "Few or none of the search's random starts led straight to this form, so a lower one may well exist.", "r²SCAN": 0.0633, "PBEsol": 0.0734, "LAK": 0.0609}, {"member": "Al (fcc)", "r²SCAN": 0.365, "PBEsol": 0.318, "LAK": 0.376}, {"member": "Au (fcc)", "note": "Its disturbed atoms lie in separate layers, or spread over more than 9 Å, so it may include a fault beside the named boundary, and its values are those of the whole. Few or none of the search's random starts led straight to this form, so a lower one may well exist. The bicrystal in which it was searched was distorted even in its grains' middles, so thicker grains may have another form. Most of that bicrystal's atoms fit neither grain, so this is a wide layer, whose form may depend on the cell. An atom moved by 0.3 Å in the last relaxation, so this form differs from the bicrystal's.", "r²SCAN": 0.0734, "PBEsol": 0.0852, "LAK": 0.064, "PBEsol+SOC": 0.0986}, {"member": "Co (fcc)"}, {"member": "CoAl (CsCl type)"}, {"member": "CoSi2 (fluorite)", "note": "Few or none of the search's random starts led straight to this form, so a lower one may well exist.", "r²SCAN": 1.67, "PBEsol": 1.63, "LAK": 1.71}, {"member": "HfN (rock salt)", "note": "In the transmission's longer slab r²SCAN leaves a force of 0.19 eV/Å on a relaxed atom.", "r²SCAN": 1.3, "PBEsol": 1.21, "LAK": 1.35, "PBEsol+SOC": 1.23}, {"member": "Ir (fcc)", "r²SCAN": 0.475, "PBEsol": 0.462, "LAK": 0.504, "PBEsol+SOC": 0.497}, {"member": "IrAl (CsCl type)", "note": "In r²SCAN, PBEsol, LAK and PBEsol+SOC: a crystal's potential in the slab strays from its bulk's by over 0.15 eV somewhere, so the slab may be too short. In the transmission's longer slab r²SCAN leaves a force of 0.25 eV/Å on a relaxed atom.", "r²SCAN": 7.16, "PBEsol": 6.46, "LAK": 8.78, "PBEsol+SOC": 7.6}, {"member": "Mo (bcc)", "note": "In the transmission's longer slab r²SCAN leaves a force of 0.11 eV/Å on a relaxed atom.", "r²SCAN": 0.681, "PBEsol": 0.657, "LAK": 0.713}, {"member": "Ni (fcc)"}, {"member": "NiAl (CsCl type)", "note": "The bicrystal in which it was searched was distorted even in its grains' middles, so thicker grains may have another form.", "r²SCAN": 0.621, "PBEsol": 0.592, "LAK": 0.669}, {"member": "NiSi2 (fluorite)", "note": "Few or none of the search's random starts led straight to this form, so a lower one may well exist. The bicrystal in which it was searched was distorted even in its grains' middles, so thicker grains may have another form. In the transmission's longer slab r²SCAN leaves a force of 0.12 eV/Å on a relaxed atom.", "r²SCAN": 3.33, "PBEsol": 2.8, "LAK": 3.69}, {"member": "Pd (fcc)"}, {"member": "Pt (fcc)"}, {"member": "Rh (fcc)", "r²SCAN": 0.292, "PBEsol": 0.3, "LAK": 0.281}, {"member": "RhAl (CsCl type)", "r²SCAN": 2.91, "PBEsol": 2.8, "LAK": 3.13}, {"member": "RuAl (CsCl type)", "note": "In PBEsol and LDA: the program warned of lost moment.", "r²SCAN": 1.1, "PBEsol": 1.0, "LDA": 0.991}, {"member": "TaC (rock salt)", "note": "Few or none of the search's random starts led straight to this form, so a lower one may well exist. In the transmission's longer slab r²SCAN leaves a force of 0.31 eV/Å on a relaxed atom.", "r²SCAN": 1.45, "PBEsol": 1.42, "LAK": 1.44}, {"member": "TiC (rock salt)", "r²SCAN": 6.63, "PBEsol": 6.13, "LAK": 6.65}, {"member": "TiN (rock salt)", "note": "In the transmission's longer slab r²SCAN leaves a force of 0.16 eV/Å on a relaxed atom.", "r²SCAN": 0.798, "PBEsol": 0.794, "LAK": 0.793}, {"member": "W (bcc)", "r²SCAN": 1.21, "PBEsol": 1.09, "LAK": 1.47, "PBEsol+SOC": 1.31}, {"member": "ZrN (rock salt)", "note": "In the transmission's longer slab r²SCAN leaves a force of 0.26 eV/Å on a relaxed atom.", "r²SCAN": 1.14, "PBEsol": 1.09, "LAK": 1.16}]}]}